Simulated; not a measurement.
{"formula": "CoPd9Zn2", "space_group": "P4/mmm", "property": "relaxed structure and formation energy", "method": {"name": "r²SCAN", "program": "dft", "known_error": "On magnetic metals in our tests, it missed measured formation enthalpies by 0.08 eV per atom and volumes by 2% on average. Its competing phases and elements may have used any of our builds. Put on one zero, their energies agreed within 0.13 meV per atom in nine of ten, but about one magnetic run in fifty ended in another state."}, "notes": ["A learned potential took the relaxation's first steps, and DFT finished it. No distortion of lower symmetry was looked for, except any that an order of spins or orbitals brings, so the crystal may be unstable against one.", "The hull is built from a list of measured and predicted phases of these elements, in the same method. Most of those were relaxed by a learned potential and then loosely by DFT, which in a few left the potential's cell as it was.", "In our tests the cohesive energies of 22 transition metals missed by 0.4 eV per atom on average, and a compound carries its elements' errors in proportion.", "The states at the Fermi level are averaged over about 0.1 eV.", "A label such as Pd1 counts that element's sites, in the structure's order.", "Our list of phases has no other structure of this formula, so none was compared.", "r²SCAN puts the magnetic metals Cr, Fe and Co too low in energy beside many of their compounds, so one that has been made can seem unstable, most of all where that element is among its competing phases. In our tests, the formation energies of CoSb, Co₂P, Zr₂Co, HfCo₂, FeGe, FeSi and Cr₃Si lay about 0.1 to 0.2 eV per atom above measured ones, but those of Pt's alloys with Cr or Fe (CrPt₃, FePt, FePt₃ and Fe₃Pt) lay about as far below.", "r²SCAN can give a metal moments that are too large, or that the real one lacks, and can choose the wrong order."], "caution": "Some of these results are doubtful; see the notes after them.", "structure": {"cell": {"a": 3.844, "c": 11.709}, "sites": [["Co", "1a", 0, 0, 0], ["Pd", "1c", 0.5, 0.5, 0], ["Pd", "2e", 0, 0.5, 0.5], ["Pd", "2h", 0.5, 0.5, 0.3313], ["Pd", "4i", 0, 0.5, 0.1641], ["Zn", "2g", 0, 0, 0.3343]], "relaxed_in": "r²SCAN", "before_relaxation": {"source": "a calculated one from the Alexandria database", "space_group": "P4/mmm", "cell": {"a": 3.89, "c": 11.744}, "sites": [["Co", "1a", 0, 0, 0], ["Pd", "1c", 0.5, 0.5, 0], ["Pd", "2e", 0, 0.5, 0.5], ["Pd", "2h", 0.5, 0.5, 0.3306], ["Pd", "4i", 0, 0.5, 0.1625], ["Zn", "2g", 0, 0, 0.3339]]}}, "values": {"formation_energy_eV_per_atom": -0.21, "energy_above_hull_meV_per_atom": 41, "cohesive_energy_eV_per_atom": 3.92, "band_gap_eV": 0.0, "states_at_fermi_level_per_eV_per_atom": 0.99, "unenhanced_sommerfeld_coefficient_mJ_per_K2_per_mol_of_atoms": 2.33, "density_g_per_cm3": 11.01, "volume_Å3_per_atom": 14.42, "magnetic_order": "antiferromagnetic", "kind_of_order_is_decided_in_this_method": false, "net_moment_μB_per_formula_unit": 0.0, "dimensions_of_bonding": 3, "is_polar": false, "nearest_neighbours_Å": {"Co–Pd": 2.72, "Pd–Pd": 2.72, "Pd–Zn": 2.72}, "neighbours": {"Co": "12 Pd at 2.72 Å [cuboctahedron]", "Pd1": "8 Pd at 2.72 Å and 4 Co at 2.72 Å [cuboctahedron]", "Pd2": "8 Pd (4 at 2.72 and 4 at 2.76 Å) and 4 Zn at 2.73 Å [cuboctahedron]", "Pd3": "4 Zn at 2.72 Å and 8 Pd (4 at 2.74 and 4 at 2.76 Å) [cuboctahedron]", "Pd4": "2 Co at 2.72 Å, 8 Pd (6 at 2.72 and 2 at 2.74 Å) and 2 Zn at 2.77 Å [cuboctahedron]", "Zn": "12 Pd (4 at 2.72, 4 at 2.73 and 4 at 2.77 Å) [cuboctahedron]"}, "shortest_distances_of_other_pairs_Å": {"Co–Co": 3.84, "Zn–Zn": 3.84, "Co–Zn": 3.91}, "lowest_mixture_of_other_formulas": [{"formula": "Pd2Zn", "space_group": "Pnma", "share_of_atoms": 0.5, "formation_energy_eV_per_atom": -0.48, "structure_is_from": "the Materials Project"}, {"formula": "CoPd8", "space_group": "I4/mmm", "share_of_atoms": 0.375, "formation_energy_eV_per_atom": -0.021, "structure_is_from": "OQMD"}, {"formula": "CoPd2", "space_group": "I4/mmm", "share_of_atoms": 0.125, "formation_energy_eV_per_atom": -0.025, "structure_is_from": "Alexandria"}], "energy_above_that_mixture_meV_per_atom": 41}, "notes_on_the_results": {"notes": ["The formation energy is relative to ferromagnetic fcc Co (lower in r²SCAN than its usual form), fcc Pd (ferromagnetic in r²SCAN, unlike the real metal; the moments lower that metal by about 10 meV per Pd atom) and hcp Zn.", "The magnetic order is undecided, since the lowest states are too close to rank with confidence."]}, "run_times": {"relaxation_and_ground_state": ["The learned potential PET-OMat, first guess at the structure, which DFT may not use (12 atoms): 9 s on 4 vCPUs (AMD EPYC).", "r²SCAN single point, 3 runs (12 atoms): from 14 s (50 k-points, spin-polarised) to 16 s (256 k-points, spin-polarised, light settings) on 4 vCPUs (AMD EPYC), summing to 46 s.", "r²SCAN single point, 6 runs (spin-polarised): from 11 s (12 atoms, 486 k-points) to 50 s (24 atoms, 324 k-points) on 16 vCPUs (AMD EPYC), summing to 2.4 min.", "r²SCAN relaxation (12 atoms, 256 k-points, spin-polarised, 5 steps): 18 s on 16 vCPUs (AMD EPYC).", "r²SCAN single point, 3 runs (24 atoms, spin-polarised): from 23 s (128 k-points, light settings) to 5.1 min (324 k-points) on 16 vCPUs, summing to 6.1 min.", "r²SCAN single point with band energies (24 atoms, 324 k-points, bands at 77 k-points, spin-polarised): 77 s on 16 vCPUs (AMD EPYC).", "Together these used 2.8 vCPU-hours."]}}